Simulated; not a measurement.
{"fragment": "Mo(NH3)(OH)", "formula": "MoH4NO", "face": "β-Mo₂N(001)", "about": "Part of a network of reactions for the thermal atomic layer deposition of Mo2N on itself. The slab was cut from the crystal at rev-vdW-DF2's lattice (a = 4.244, c = 7.987 Å), and is 10.3 Å thick, with its lowest 67% of atoms held and Mo and N outermost. In rev-vdW-DF2 it had the lowest surface energy of 12 endings with the film's own formula, of 8 low-index faces that aren't polar, each in its smallest cell. In rev-vdW-DF2's tests of this slab with Cl, CO and an adatom, a finer k-mesh than the energies' moved an energy of adsorption by up to 0.03 eV (1.3%), a wider cell (where the site was the same) by 0.01 eV (0.4%), and more held layers by 0.01 eV (0.6%), where the percentages are of those energies' mean size. In rev-vdW-DF2 3.5% of the bulk crystal's phonon modes are imaginary, down to 125i cm⁻¹, so it may distort, though this slab didn't. By that functional's static energies this ending would take up more N wherever the film is stable, so a lone fragment here binds to a face that would probably be partly covered. Vibrations are taken on a rigid slab, so by the reduced mass the stretch of a bond to one of its N, other than H's, can be a quarter or more too low. The film is taken to be this form of the crystal, though it may grow in another, or be amorphous.", "method": "Plane-wave PAW DFT. rev-vdW-DF2 made the structures and vibrations, from starts that learned potentials proposed, and r²SCAN+rVV10, optB88-vdW and RPBE are single points on those structures. optB88-vdW is close kin to rev-vdW-DF2, so their agreement shows little, and RPBE has no dispersion, so it binds large fragments too weakly. A star marks what is adsorbed. Each fragment is alone in its cell on a clean face, where a film that grows is crowded and rough. Energies are electronic, with no zero-point energy unless they say so. The slab is Mo72N36, with its lowest 72 atoms held, in a cell of 1.08 nm² by 27.5 Å, with a dipole correction. Its k-mesh is 2×2 shifted for structures and 3×3 shifted for energies, which are extrapolated from a Gaussian smearing of 0.2 eV. Each energy had a search for lower electronic states. rev-vdW-DF2's also tested for a magnet, and the other methods have spin only where it found one. Free molecules and solids were relaxed in rev-vdW-DF2 too, in cells and meshes of their own, and each method has one cutoff for them and the slab. Atoms count as bonded within 1.22 times the sum of their covalent radii plus 0.1 Å, and hollows of different stacking aren't told apart. Wavenumbers are with the slab held still, so by the reduced mass the stretch of a bond to one of its atoms is too low, by up to about half where that atom is much the lighter.", "search": "The learned potential PET-MAD relaxed 112 starts, which were made by docking it at random sites. It then tried 64 changes to the lowest. Another learned potential relaxed 144 more starts. DFT relaxed 5 of the proposed structures.", "known_errors": ["Against 9 binding energies of H, O and small molecules on Ru, Rh and Ir, derived from measurements, the mean absolute error was 0.33 eV (29% of the mean size) in rev-vdW-DF2, 0.49 (43%) in r²SCAN+rVV10, 0.33 (29%) in optB88-vdW and 0.29 (25%) in RPBE. In rev-vdW-DF2, all of them were too strong. RPBE's error is mostly that of NH₃ and two alkanes, which it binds too weakly or not at all. In rev-vdW-DF2, 7 differences between them of over 0.2 eV (0.61 on average) were 25% off, and 100% had the right sign. So rev-vdW-DF2 missed our pass mark (0.2 eV and 25%, with differences under 50% off and 85% right in sign). Trends between faces are barely tested. No measured case had a halogen, a precursor or a large ligand, or was on Mo or a compound.", "In all 26 whole reactions that were checked against tabulated enthalpies (of metal halides, carbonyls and RuO₄), all four methods put the way from the gaseous precursor to the film too far uphill, by a mean 1.6 to 1.9 eV a molecule (47% to 57% of the mean size). Their spread doesn't show this error, and how it's shared among the steps is unknown.", "A random 75 early fragments were searched again, about three times as hard and from another seed. In rev-vdW-DF2 that found a state over 0.1 eV lower (3% of a mean formation energy) in 6 of them, by at most 0.8 eV. The larger ones among them had had about 50 to 65 starts on PET-MAD, where later ones have 112."], "first_starts_that_became_something_else_on_PET-MAD": {"Mo(OH)* + NH3*": 5, "MoH(NH2)(OH)*": 1}, "formation_energy_eV": {"reaction": "Mo(solid) + NH3(g) + H2O(g) → Mo(NH3)(OH)* + 0.5 H2(g)", "rev-vdW-DF2": -0.87, "r²SCAN+rVV10": -0.93, "optB88-vdW": -1.04, "RPBE": 0.08, "range": "1.12 eV, 153% of their mean size (0.17 eV without RPBE)", "signs": "differ, but only by RPBE's"}, "in_rev-vdW-DF2": {"bonded": "Mo to 4 Mo; O to 1 Mo", "bonds_to_the_slab_Å": {"Mo1–Mo(s)": [2.28, 2.65, 2.97, 3.22], "O6–Mo(s)": [2.15]}, "own_bonds_Å": {"Mo1–N2": 2.24, "N2–H3": 1.03, "N2–H4": 1.03, "N2–H5": 1.02, "Mo1–O6": 2.05, "O6–H7": 0.98}, "bader_charge_e": 0.01, "bader_charges_e": {"Mo1": 0.57, "N2": -1.09, "H3": 0.4, "H4": 0.37, "H5": 0.38, "O6": -1.15, "H7": 0.55}, "work_function_eV": {"clean": 4.15, "with_it": 3.18}, "d_band_centre_of_the_bonded_atoms_when_clean_eV": -0.3, "largest_move_of_a_slab_atom_Å": 0.2, "wavenumbers_cm-1": "76 96 113 143 196 199 226 349 373 483 566 589 636 730 1175 1563 1571 3216 3353 3419 3557", "poses_and_their_eV_above_it_on_the_structures_mesh": [["Mo to 4 Mo; O to 1 Mo", 0.0], ["Mo to 5 Mo and 1 N; O to 1 Mo", 0.05], ["Mo to 5 Mo; O to 1 Mo", 0.05]], "structure_Å": "Mo1 0.00 0.00 1.58; N2 1.79 -0.37 2.87; H3 2.58 -0.42 2.20; H4 1.99 0.40 3.52; H5 1.78 -1.25 3.40; O6 -1.77 0.97 1.90; H7 -2.51 0.42 2.24; Mo(s) 0.89 1.17 -0.16; Mo(s) -1.99 -1.72 -0.27; Mo(s) -2.05 1.18 -0.22; Mo(s) 0.82 -1.77 -0.22"}, "run_times": ["a search for a fragment's poses with the learned potential PET-MAD (115 atoms): 1,380 s on 16 vCPUs (AMD EPYC).", "relaxations with a learned potential, and not DFT (115 atoms): 15 s on one shared H100.", "rev-vdW-DF2 relaxation of a slab, 6 runs (108 to 115 atoms): 56 to 878 s each on 16 vCPUs (AMD EPYC, Intel Xeon).", "rev-vdW-DF2 single point on a slab, with a search for lower electronic states, 4 runs (108 to 115 atoms): 31 to 1,487 s each on 16 vCPUs (AMD EPYC, Intel Xeon).", "r²SCAN+rVV10 single point on a slab, with a search for lower electronic states, 2 runs (108 to 115 atoms): 227 to 568 s each on 16 vCPUs (AMD EPYC, Intel Xeon).", "optB88-vdW single point on a slab, with a search for lower electronic states, 2 runs (108 to 115 atoms): 74 to 95 s each on 16 vCPUs (AMD EPYC, Intel Xeon).", "RPBE single point on a slab, with a search for lower electronic states, 2 runs (108 to 115 atoms): 122 to 144 s each on 16 vCPUs (Intel Xeon).", "rev-vdW-DF2 force constants of an adsorbate by finite differences in the DFT code, 2 runs (115 atoms): 497 to 1,090 s each on 16 vCPUs (AMD EPYC, Intel Xeon)."]}